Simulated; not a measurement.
{"formula": "TlBO2", "space_group": "P4_1", "property": "core-level binding energy in X-ray photoemission", "of": {"line": "Tl 4f7/2"}, "method": {"name": "HSE06 without the valence electrons' spin–orbit coupling, with a core electron taken out of one atom in a supercell of 64 atoms, and the valence electrons relaxed (ΔSCF)", "program": "dft", "known_error": "In our tests without moments, this calculation in HSE06 put 15 measured lines of elements past Ti too low by 0.4 to 2.8 eV, so only differences between one element's crystals should be set against measurements."}, "notes": ["The hole leaves the supercell charged. The DFT code adds 0.54 eV for its periodic images, with the electrons' permittivity of 3.7 to 4.0 that it gives in r²SCAN.", "Counted from the valence band's top, an energy tells as much of that top as of the atom's charge, and a spectrum that is counted from the Fermi level would lie higher.", "The sites of Tl are numbered as the structure lists them, and a value without a site is the mean over its atoms.", "The energies are the calculation's own, with no measured line to set their scale. In the supercell, the DFT code's search for a lower state of the electrons was off. Satellites, vibrations and surfaces are left out.", "The remaining notes are on the crystal's structure and ground state.", "The gap in r²SCAN is typically 20 to 30% too narrow, by our tests.", "With spin–orbit coupling a gap in r²SCAN is usually too narrow, so it needn't be nearer the real one than the gap without."], "structure": {"cell": {"a": 7.423, "c": 9.381}, "sites": [["Tl", "4a", 0.0253, 0.2624, 0], ["Tl", "4a", 0.2664, 0.732, 0.1598], ["B", "4a", 0.1376, 0.5386, 0.7349], ["B", "4a", 0.406, 0.4532, 0.8847], ["O", "4a", 0.0411, 0.4504, 0.2134], ["O", "4a", 0.212, 0.499, 0.8666], ["O", "4a", 0.2545, 0.5736, 0.622], ["O", "4a", 0.4614, 0.5149, 0.025]], "relaxed_in": "r²SCAN", "starting_structure": "a measured one from the Crystallography Open Database"}, "values": {"binding_energy_from_the_valence_band_top_eV": 115.65, "binding_energy_from_the_valence_band_top_by_site_eV": {"Tl1": 115.73, "Tl2": 115.57}, "counted_from": "the valence band's top"}, "ground_state": {"method": "r²SCAN", "program": "dft", "energy_above_hull_meV_per_atom": 0, "magnetic_order": "none"}, "notes_on_the_results": {"notes": ["The same calculation in plain r²SCAN gives a mean of 117.15 eV. Part of that difference is the core's own, and alike in all of the element's crystals.", "The energies include +0.06 eV, by which a finer search of the k-points moves their zero in the ground state's own functional."]}, "run_times": {"this_property": ["HSE06 single point (32 atoms, 18 k-points): 43 s on 16 vCPUs (AMD EPYC).", "r²SCAN DFPT permittivity and Born charges with their ground state (32 atoms, 3×3×3 k-mesh, further k-points of its own for the field's response): 18 s on 16 vCPUs (AMD EPYC).", "pydefect, image-charge correction: 2 s on 4 vCPUs (AMD EPYC).", "HSE06 ΔSCF core-level binding energy from a ground state and a spin-polarised core-hole run, 2 runs (64 atoms, 9 k-points): 24 to 48 min each on 32 vCPUs.", "r²SCAN single point (32 atoms, 18 k-points): 16 s on 4 vCPUs (AMD EPYC).", "r²SCAN ΔSCF core-level binding energy from a ground state and a spin-polarised core-hole run, 2 runs (64 atoms, 9 k-points): 1.7 to 1.8 min each on 16 vCPUs (AMD EPYC).", "Together these used 40 vCPU-hours."]}}